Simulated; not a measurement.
{"formula": "Tl2MnCl4", "space_group": "P2_1/m", "property": "Bader charges", "method": {"name": "r²SCAN+U+rVV10 (U = 1.7 eV on Mn), with Bader's analysis of the density", "program": "our DFT code", "known_error": "In our tests on over 100 crystals, our DFT code's and VASP's mean charges of an element differed by 0.01 e in the median, and by about 0.3 e at most, in perchlorates, where our DFT code's match a calculation with all the electrons."}, "notes": ["A Bader charge is not an oxidation state: in a salt it's usually smaller, and in an alloy it also counts how the atoms share the space.", "Our own script averages the atoms' charges, and gives any maximum of the density on a bond between two like atoms of a non-metal or metalloid to those atoms.", "The values leave out spin–orbit coupling.", "The remaining notes are on the crystal's structure and ground state.", "In our tests on five chlorides and bromides, the gap in r²SCAN with a U was up to 1.5 eV too narrow.", "With spin–orbit coupling a gap in r²SCAN+U+rVV10 is usually too narrow, so it needn't be nearer the real one than the gap without.", "r²SCAN+U+rVV10 can choose the wrong magnetic order, or give one to a crystal that really has none."], "values": {"mean_charges_e": {"Tl": 0.77, "Mn": 1.37, "Cl": -0.73}, "mean_basin_volumes_Å3": {"Tl": 31.0, "Mn": 13.2, "Cl": 31.5}}, "structure": {"cell": {"a": 6.719, "b": 6.985, "c": 9.163, "beta": 110.58}, "sites": [["Tl", "2e", 0.1851, 0.25, 0.0301], ["Tl", "2e", 0.3015, 0.25, 0.5826], ["Mn", "2e", 0.7915, 0.25, 0.2181], ["Cl", "2e", 0.5578, 0.25, 0.3554], ["Cl", "2e", 0.6163, 0.25, 0.9444], ["Cl", "4f", -0.0292, 0.4904, 0.7132]], "relaxed_in": "r²SCAN+U+rVV10 (U = 1.7 eV on Mn)", "starting_structure": "a calculated one from the Alexandria database"}, "ground_state": {"method": "r²SCAN+U+rVV10", "program": "our DFT code", "energy_above_hull_meV_per_atom": 57, "magnetic_order": "antiferromagnetic"}, "run_times": {"this_property": ["Our DFT code, r²SCAN+U+rVV10 single point with Bader charges (14 atoms, 96 k-points, spin-polarised): 73 s on 16 vCPUs (Intel Xeon)."]}}